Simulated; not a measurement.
{"formula": "NiRh9Pt2", "space_group": "P4/mmm", "property": "magnetocrystalline anisotropy and orbital moments", "method": {"name": "r²SCAN with spin–orbit coupling, in the projected form, by second variation, summed by tetrahedra, without the spins' canting", "program": "dft", "known_error": "On 20 ferromagnetic metals in our tests, given their measured structures and orders, it had the measured easy direction for 16 and the anisotropy constant within a factor of two for 10, but another order can reverse its sign. r²SCAN has no unique form for spins that can tilt. On 60 random magnets with small cells, in the DFT code but with smearing, older PAW data and coarser k-meshes, the spin–orbit part in its multicollinear form, which we trust less, differed from the projected form's by a median of 21%, and had the other sign for 6."}, "notes": ["The anisotropy is for 0 K, and includes the dipolar energy. We haven't tested the orbital moments against measurements.", "An element's sites are numbered as they come in the structure.", "The remaining notes are on the crystal's structure and ground state.", "r²SCAN can give a metal moments that are too large, or that the real one lacks, and can choose the wrong order."], "caution": "Some of these results are doubtful; see the notes after them.", "values": {"anisotropy_constant_MJ_per_m3": -0.16, "anisotropy_energy_meV_per_magnetic_atom": -0.081, "easy_plane_at_right_angles_to": "c", "direction_is_clear_of_the_k_point_error": true, "field_that_turns_it_out_of_the_plane_T": 1.6, "spin_magnetisation_T": 0.25, "orbital_moments_μB": {"spins along c": {"Ni": 0.05, "Rh1": 0.049, "Rh2": 0.0, "Rh3": 0.004, "Rh4": 0.036, "Pt": -0.002}, "spins along [110]": {"Ni": 0.051, "Rh1": 0.048, "Rh2": -0.002, "Rh3": 0.015, "Rh4": 0.036, "Pt": -0.009}}}, "structure": {"cell": {"a": 3.811, "c": 11.4}, "sites": [["Ni", "1a", 0, 0, 0], ["Rh", "1c", 0.5, 0.5, 0], ["Rh", "2e", 0, 0.5, 0.5], ["Rh", "2h", 0.5, 0.5, 0.3309], ["Rh", "4i", 0, 0.5, 0.1608], ["Pt", "2g", 0, 0, 0.3313]], "relaxed_in": "r²SCAN", "starting_structure": "a calculated one from the Alexandria database"}, "ground_state": {"method": "r²SCAN", "program": "dft", "energy_above_hull_meV_per_atom": 33, "magnetic_order": "ferromagnetic", "kind_of_order_is_decided_in_this_method": false}, "notes_on_the_results": {"notes": ["Spin–orbit coupling is added to the collinear state by second variation. In r²SCAN the spin moments within atomic spheres are Ni 1.07, Rh1 0.60, Rh2 −0.13, Rh3 0.15, Rh4 0.47, Pt 0.08 μB. The magnetic atoms are taken to be those of Ni and Rh1.", "The spins lie in the plane at right angles to c. Along c they cost 0.081 meV per magnetic atom more, so K = −0.157 MJ/m³, to within about 0.066 from the k-points and how they are summed.", "In meV per magnetic atom, the energy along [110] less that along c is made of −0.061 from spin–orbit coupling in second variation with smearing, −0.008 from removing the smearing and −0.012 from the dipolar fields between the atoms (without a sample's shape). Half the change in each element's spin–orbit energy is Ni −0.140, Rh +0.468, Pt −0.393. That splits what two elements cause together equally between them, and would add up to the first part if second order were exact.", "Orbital moments are means over a site's atoms, projected on orthogonalised (Löwdin) atomic orbitals, in second variation, and positive where parallel to the atom's spin.", "As a magnet it has no easy axis, and so no magnetic hardness.", "The elements' parts nearly cancel, so second variation may be far off a self-consistent result.", "The dipolar part is summed over the spin density of the run without spin–orbit coupling. It leaves out each atom's field on itself, taking an atom to be all the points that lie nearest to it.", "In its projected form, r²SCAN sees the spin density only along the direction that is being tested, so a tilt of the spins away from that direction has no exchange field. Symmetry lets the spins cant when they lie along some of these directions. The projected form leaves out the energy of that canting, which can exceed the whole anisotropy, and reverse its sign.", "The finest k-mesh has 7,776 points. The directions' energies are summed on it by tetrahedra, which have no smearing but converge more slowly with the k-mesh. The density, the spin and orbital moments and the elements' shares have a Gaussian smearing of 0.1 eV. The PAW data and the cutoff, of 627 eV, are the defaults of the DFT code.", "The remaining notes are on the crystal's structure and ground state.", "The magnetic order is undecided, since the lowest states are too close to rank with confidence."]}, "run_times": {"this_property": ["r²SCAN single point (12 atoms, 288 k-points, spin-polarised): 20 s on 8 vCPUs (Intel Xeon).", "NumPy and SciPy, dipolar sum over the spin density: 4 s on 8 vCPUs (Intel Xeon).", "r²SCAN single point with force-theorem magnetic anisotropy, continued from the converged state, 2 runs (12 atoms, 288 k-points, spin-polarised): 2.2 min (2,304-point k-mesh for the non-self-consistent bands) and 6.2 min (7,776-point k-mesh for the non-self-consistent bands) on 8 vCPUs (Intel Xeon).", "Together these used 70 vCPU-minutes."]}}